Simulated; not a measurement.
{"formula": "La6Bi3SbTe2", "space_group": "C2/m", "property": "Mössbauer parameters", "of": {"nucleus": "121Sb"}, "method": {"name": "r²SCAN+rVV10", "program": "dft", "known_error": "In our tests its isomer shifts missed 16 measured ones by 0.5 mm/s on average, and its quadrupole couplings missed 83 measured ones of various elements, three of them Sb's, by 10% in the median."}, "notes": ["The parameters are for atoms at rest. Velocities are for the γ ray of 37.13 keV. The coupling is eQVzz, for the ground level's tabulated quadrupole moment Q of −543 mb (Stone, IAEA, INDC(NDS)-0833, 2021).", "The isomer shift is against InSb, from the density at the nucleus by a straight line that is fitted to the measured shifts of 16 sites. In our tests that line put InSb itself at +0.47 mm/s, and not at zero. How well it ranks similar crystals hasn't been tested.", "Spin–orbit coupling is left out, which can move the gradients at and beside Bi, Sb and Te. In our tests it moved some heavy elements' by next to nothing, and Bi's in Bi₂Se₃ by over half.", "Where the asymmetry is near 1, the signs and Vzz's axis say little."], "caution": "Some of these results are doubtful; see the notes after them.", "structure": {"cell": {"a": 20.192, "b": 4.637, "c": 9.272, "beta": 103.13}, "sites": [["La", "4i", 0.1648, 0, 0.58], ["La", "4i", 0.1655, 0, 0.085], ["La", "4i", 0.4991, 0, 0.7455], ["Bi", "2a", 0, 0, 0], ["Bi", "4i", 0.3321, 0, 0.6671], ["Sb", "2c", 0, 0, 0.5], ["Te", "4i", 0.3329, 0, 0.1658]], "relaxed_in": "r²SCAN+rVV10", "starting_structure": "a calculated one from the Alexandria database"}, "values": {"sites": {"Sb": {"isomer_shift_mm_per_s": 1.13, "quadrupole_coupling_mm_per_s": -0.64, "Vzz_1e21_V_per_m2": 1.46, "asymmetry": 0.82, "Vzz_axis": "at 36° to its shortest bond (to La)"}}}, "ground_state": {"method": "r²SCAN+rVV10", "program": "dft", "energy_above_hull_meV_per_atom": 6, "magnetic_order": "none"}, "notes_on_the_results": {"notes": ["At Sb, a coarser mesh of k-points changes the quadrupole coupling by 0.05 mm/s.", "By Löwdin's projections, Sb's valence shell holds 1.54 s and 3.91 p electrons, of which the p orbital along the axis of Vzz holds 1.31 electrons, and the two across it 1.30 each on average. These counts move charge from anions to cations, so they compare only between sites with like neighbours, and to about 0.03 electron. In our tests an imbalance of under 0.2 electron followed the gradient poorly. In a few test crystals an s electron was worth about −19 mm/s of shift, and a p electron +1."]}, "run_times": {"this_property": ["r²SCAN+rVV10 single point with electric field gradients, 2 runs (12 atoms): 26 s (240 k-points) and 40 s (540 k-points) on 16 vCPUs (AMD EPYC).", "r²SCAN+rVV10 single point (12 atoms, 240 k-points): 35 s on 16 vCPUs (AMD EPYC).", "Together these used 27 vCPU-minutes."]}}